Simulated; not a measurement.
{"formula": "Ag2CdGeS4", "space_group": "Pmn2_1", "property": "point defect", "of": {"defect": "Ge on Cd's site"}, "method": {"name": "r²SCAN supercell at one k-point, searched from several starting structures in PBEsol, corrected for its size, and set against HSE06's band edges", "program": "VASP 6.6.1, with our DFT code for the band edges and the permittivity, and pydefect 0.10.1 for the correction", "known_error": "This sort of defect wasn't checked systematically, but donors' levels deeper than 0.1 eV were 0.4 eV from measured ones on average, and anion vacancies' 0.6 eV; formation energies were 0.5 eV off for Schottky and Frenkel pairs, nearly all in halides, and a like calculation of neutral oxygen vacancies was 0.8 eV off."}, "notes": ["Charges from +2 to 0 were calculated, in a supercell of 48 atoms whose images lie 9.7 Å apart. There, at one mean-value k-point, away from Γ, VASP relaxed eight defect structures with PBEsol, and then, with r²SCAN, the best at each charge that the defect held. A relaxation stops, often at its first step in the second functional, once it is predicted to gain under 4 meV more in the first or 8 meV in the second, and that gain is counted. One that runs out of steps may have up to 50 meV left. The size correction (after Kumagai and Oba) uses a static permittivity of 8.6 to 9.6 by axis.", "The remaining notes are on the crystal's structure and ground state.", "r²SCAN puts Cu's and Ag's filled d levels too high, so such a compound's gap is typically 0.6 to 1.1 eV too narrow, and can close."], "caution": "Some of these results are doubtful; see the notes after them.", "values": {"host_band_gap_eV": 1.76, "stable_charges": [2, 0], "further_charges_may_be_stable": true, "transition_levels": [{"charges": "+2/0", "above_valence_band_eV": 0.58, "below_conduction_band_eV": 1.18}], "formation_energy_with_fermi_level_at_valence_band_top_eV": {"+2": -0.48, "+1": 0.11, "0": 0.69}, "formation_energy_with_fermi_level_in_mid_gap_eV": 0.69, "growth_for_these_energies": {"favours_the_defect": "most", "chemical_potentials_from_elements_at_0_K_eV": {"Ge": 0.0, "Cd": -1.15}, "in_equilibrium_with": ["elemental Ag", "solid GeS₂ from the Materials Project"]}, "opposite_growth": {"chemical_potentials_from_elements_at_0_K_eV": {"Ge": -1.46, "Cd": -1.62}, "in_equilibrium_with": ["solid CdS from the Materials Project", "solid AgS₂ (structure by analogy)", "solid Ag₈GeS₆ from the Materials Project"], "adds_to_formation_energy_eV": 0.99}, "capture_of_a_carrier": {"charge_before": 2, "captures": "electron", "zero_phonon_line_eV": 1.17, "relaxation_energy_eV": 0.55, "mean_phonon_energy_meV": 29, "huang_rhys_factor": 19.2, "classical_barrier_to_nonradiative_capture_eV": 0.17, "emission_peak_if_radiative_eV": 0.62, "emission_width_at_300_K_eV": 0.42}}, "structure": {"cell": {"a": 7.79, "b": 7.096, "c": 6.656}, "sites": [["Ag", "4b", 0.242, 0.1725, 0], ["Cd", "2a", 0, 0.3583, 0.4812], ["Ge", "2a", 0, 0.6734, 0.9847], ["S", "2a", 0, 0.3809, 0.8657], ["S", "2a", 0, 0.68, 0.319], ["S", "4b", 0.2317, 0.8308, 0.8778]], "relaxed_in": "r²SCAN", "starting_structure": "a calculated one from the Materials Project"}, "ground_state": {"method": "r²SCAN", "program": "our DFT code", "energy_above_hull_meV_per_atom": 0, "magnetic_order": "none"}, "notes_on_the_results": {"notes": ["Aligned by the mean electrostatic potential, HSE06's valence-band top lies 0.47 eV below r²SCAN's, and its conduction-band bottom 0.22 eV above r²SCAN's, whose gap is 1.07 eV with the supercell's settings. Unless it is said below, a deep level stays put while those edges move, so its depth changes by that edge's shift.", "The level (+2/0) takes more than one electron at once, but there the charge +1 lies 0.00 eV higher, so near that a negative U isn't shown.", "At a charge of +2, it has 4 S at 2.26 to 2.32 Å, where Cd had 4 S at 2.52 to 2.58 Å. At a charge of 0, it has 4 S at 2.52 to 2.70 Å, where Cd had 4 S at 2.52 to 2.58 Å.", "At a charge of +2 the defect can capture an electron from the conduction-band bottom, which frees 1.17 eV. The atoms then move, by 3.5 amu^½ Å in mass-weighted distance, and give 0.55 eV to phonons, so the emission peaks at 0.62 eV. Of that relaxation, 0.08 eV is the correction for the cell's size, mostly for the ions' polarisation beyond it. The motion and its forces are only those within the cell. By the forces that set off that motion, the phonons' mean energy is 29 meV, and so the Huang–Rhys factor is 19. That makes the band 0.30 eV wide at half its height in the cold, and 0.42 eV at 300 K. The two states' parabolas cross 0.17 eV up, which is the classical barrier to capture without light. Any error in HSE06's gap passes into these energies. This capture is at the level (+2/+1), 0.59 eV above the valence-band top and 1.17 eV below the conduction-band bottom. That isn't among the levels above, since the state at a charge of +1 misses being stable by 0.00 eV where it comes nearest. In that state, with one unpaired electron and 79% of the atoms' spin on one Ge and four S, it has 4 S at 2.39 to 2.51 Å, where Cd had 4 S at 2.52 to 2.58 Å. Stiff modes rule the phonons' mean energy, so the Huang–Rhys factor is a lower bound. In our tests in GaN, this method's emission peaks were 0.15 to 0.9 eV too low.", "No run was made at a negative charge, since the search stops where PBEsol shows no level of the defect's own for more electrons, so such a state isn't ruled out.", "With the Fermi level less than 0.24 eV above the valence-band top its energy is below zero, so it would form until it had pushed the Fermi level back.", "Places off the site weren't searched at a charge of +2, and so small an ion may lie lower at one. Only the nearest neighbours are listed, so longer bonds may be left out.", "Another form of this crystal is 3 meV per atom lower, so this one may be unstable to a distortion that this supercell can't hold."]}, "run_times": {"this_property": ["Our DFT code, r²SCAN single point (16 atoms, 36 k-points): 12 s on 4 vCPUs (AMD EPYC).", "Our DFT code, HSE06 single point (16 atoms, 54 k-points): 1.9 min on 16 vCPUs (AMD EPYC).", "Our DFT code, r²SCAN single point with band energies (16 atoms, 54 k-points, bands at 4 k-points): 22 s on 4 vCPUs (AMD EPYC).", "Our DFT code, r²SCAN DFPT Γ-point phonons, permittivity and Born charges with their ground state (16 atoms, 72 k-points, 294-point k-mesh for the density and further k-points of its own for the field's response): 6.5 min on 16 vCPUs (Intel Xeon).", "pydefect, finite-size charge corrections, 8 runs: 2 s each on 4 vCPUs, summing to 16 s.", "Its runs, timed or not, include those on the perfect crystal, and any on an element, but not those behind its hull of competing phases."]}}